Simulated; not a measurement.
{"step": "TaCl5* + Si* → TaCl4* + SiCl*", "face": "TaSi₂(10-12)", "about": "Part of a network of reactions for the thermal atomic layer deposition of TaSi2 on itself. The slab was cut from the crystal at rev-vdW-DF2's lattice (a = 4.800, c = 6.586 Å), and is 7.6 Å thick, with its lowest 52% of atoms held and Si outermost. In rev-vdW-DF2 it had the lowest surface energy of 24 endings of 6 low-index faces that aren't polar, each in its smallest cell, at chemical potentials midway between those of the film's equilibria with its two neighbouring solids. In rev-vdW-DF2's tests of this slab with Cl, CO and an adatom, a finer k-mesh than the energies' moved an energy of adsorption by up to 0.009 eV (0.6%), a wider cell (where the site was the same) by 0.01 eV (0.7%), and more held layers by 0.06 eV (3.8%), where the percentages are of those energies' mean size.", "method": "Plane-wave PAW DFT in our DFT code. rev-vdW-DF2 made the structures and vibrations, from starts that learned potentials proposed, and r²SCAN+rVV10, optB88-vdW and RPBE are single points on those structures. optB88-vdW is close kin to rev-vdW-DF2, so their agreement shows little, and RPBE has no dispersion, so it binds large fragments too weakly. A star marks what is adsorbed. Each fragment is alone in its cell on a clean face, where a film that grows is crowded and rough. Energies are electronic, with no zero-point energy unless they say so. The slab is Ta27Si60, with its lowest 45 atoms held, in a cell of 1.53 nm² by 25 Å, with a dipole correction. Its k-mesh is 2×2 shifted for structures and 3×3 shifted for energies, which are extrapolated from a Gaussian smearing of 0.2 eV. Each energy had a search for lower electronic states. rev-vdW-DF2's also tested for a magnet, and the other methods have spin only where it found one. Wavenumbers are with the slab held still, so by the reduced mass the stretch of a bond to one of its atoms is too low, by up to about half where that atom is much the lighter. Reactants and products are each at their lowest found, and apart, from runs that aren't among those timed here. For a metal complex that any cycle doses, a whole silane, H2, O2, O3 and N2O, that is only among the forms in which it lands from the gas. Atoms count as bonded within 1.22 times the sum of their covalent radii plus 0.1 Å, and hollows of different stacking aren't told apart.", "search": "The learned potential PET-MAD began 18 scans and 40 guesses with the bonds half made, and refined the lowest, which it also tried at 24 other places. Another learned potential climbed from 32 copies of the lowest tops. A second search began from a low pose of TaCl5* that DFT had relaxed. DFT tried 4 of the lowest paths, and a lower one may exist. Moves between sites and conformers are taken to be faster than the step. One calculator jumped between all these structures, which is the likely cause of any warning on its trajectory's energy.", "known_errors": ["Against 15 barriers of small molecules on Ru, Rh, Ir and NiAl, derived from measurements (three are those of functionals that match molecular beams, one of them RPBE), the mean absolute error was 0.41 eV (46% of the mean size) in rev-vdW-DF2, 0.50 (55%) in r²SCAN+rVV10, 0.35 (39%) in optB88-vdW and 0.16 (18%) in RPBE. On average rev-vdW-DF2 put the 7 from the gas 0.56 eV (77%) too low, the 5 splittings on the surface 0.29 eV (31%) too low and the 3 recombinations 0.28 eV (22%) too high. In rev-vdW-DF2, 29 differences between them of over 0.2 eV (0.87 on average) were 58% off, and 86% had the right sign. So rev-vdW-DF2 missed our pass mark (0.2 eV and 25%, with differences under 50% off and 85% right in sign). RPBE met it. Trends between faces are barely tested. No measured case had a halogen, a precursor or a large ligand, or was on Mo or a silicide.", "In all 26 whole reactions that were checked against tabulated enthalpies (of metal halides, carbonyls and RuO₄), all four methods put the way from the gaseous precursor to the film too far uphill, by a mean 1.6 to 1.9 eV a molecule (47% to 57% of the mean size). Their spread doesn't show this error, and how it's shared among the steps is unknown.", "A random 162 steps were searched again on PET-MAD alone, about three times as hard and from another seed. In rev-vdW-DF2 its top was over 0.1 eV lower (about 14% of a typical barrier) in 24, and that much higher in 11. Only 10 of the lower ones were converged saddles that lead to the products, and those were at most 0.5 eV lower.", "As a test of the program alone, VASP made r²SCAN+rVV10 single points on the same structures for 1099 steps of smaller fragments without spin. Its barriers differed from our DFT code's by a mean 0.004 eV (0.6% of their mean size), and by at most 0.03."], "outcome": "The top is a saddle that was converged on DFT's forces, with a negative curvature along its mode. DFT relaxations from its two sides gave the structures before and after it. Those could stop at 0.05 eV/Å, so either may be a shelf and no true minimum.", "top_above_the_reactants_eV": {"rev-vdW-DF2": 0.96, "r²SCAN+rVV10": 1.11, "optB88-vdW": 0.99, "RPBE": 1.01, "range": "0.15 eV, 15% of their mean size (0.15 eV without RPBE)"}, "reaction_energy_eV": {"rev-vdW-DF2": -0.32, "r²SCAN+rVV10": -0.39, "optB88-vdW": -0.21, "RPBE": -0.43, "range": "0.22 eV, 65% of their mean size (0.18 eV without RPBE)", "signs": "agree"}, "rates": {"about": "By transition-state theory, at kT/h over the highest in free energy of the top and the two sides, with no tunnelling, diffusion or count of equivalent paths. Where two fragments meet, a constant is per site, and is to be multiplied by both coverages. The adsorbate's atoms vibrate harmonically on a rigid slab, with imaginary modes and those under 50 cm⁻¹ raised to that, which understates the entropy of what is loosely bound.", "°C": [200, 300, 400], "forward": {"rev-vdW-DF2_zero_point_change_to_the_top_eV": -0.03, "rev-vdW-DF2_prefactor_over_the_top_at_300_°C_per_s": "1.8e+13", "log10_rate_constant_per_s": {"rev-vdW-DF2": [3.2, 5.0, 6.3], "r²SCAN+rVV10": [1.6, 3.7, 5.2], "optB88-vdW": [3.0, 4.8, 6.1], "RPBE": [2.7, 4.6, 5.9], "range": [1.6, 1.3, 1.1], "range_without_RPBE": [1.6, 1.3, 1.1]}}, "backward": {"rev-vdW-DF2_zero_point_change_to_the_top_eV": -0.01, "rev-vdW-DF2_prefactor_over_the_top_at_300_°C_per_s": "1.9e+12", "log10_rate_constant_per_s": {"rev-vdW-DF2": [-1.3, 1.1, 2.8], "r²SCAN+rVV10": [-3.6, -0.8, 1.1], "optB88-vdW": [-0.4, 1.8, 3.4], "RPBE": [-3.0, -0.3, 1.6], "range": [3.2, 2.6, 2.3], "range_without_RPBE": [3.2, 2.6, 2.3]}}}, "in_rev-vdW-DF2": {"apart": {"TaCl5*": "Ta to 5 Si and 2 Ta; Cl to 1 Si (×2); Cl to 1 Ta (×2)", "Si*": "Si to 3 Si and 1 Ta", "TaCl4*": "Ta to 5 Si and 2 Ta; Cl to 1 Si (×2); Cl to 1 Ta (×2)", "SiCl*": "Si to 2 Si and 2 Ta"}, "along_the_path": {"before": {"eV_against_the_top_on_the_structures_mesh": -0.03, "parting_Ta1–Cl3_Å": 2.46, "forming_Cl3–Si7_Å": 3.18, "bonded": "Ta to 2 Si and 2 Ta; Cl to 1 Si (×2); Cl to 1 Ta (×2); Si to 2 Si and 2 Ta"}, "top": {"eV_against_the_top_on_the_structures_mesh": 0.0, "parting_Ta1–Cl3_Å": 2.44, "forming_Cl3–Si7_Å": 2.75, "bonded": "Ta to 2 Si and 2 Ta; Cl to 1 Si; Cl to 1 Ta (×2); Si to 3 Si and 2 Ta"}, "after": {"eV_against_the_top_on_the_structures_mesh": -0.65, "parting_Ta1–Cl3_Å": 4.37, "forming_Cl3–Si7_Å": 2.07, "bonded": "Ta to 3 Si and 3 Ta; Cl to 1 Si; Cl to 1 Ta (×2); Si to 3 Si and 2 Ta"}}, "at_the_top": {"bonds_to_the_slab_Å": {"Ta1–Si(s)": [2.73, 2.77], "Ta1–Ta(s)": [3.28, 3.38], "Cl2–Si(s)": [2.31], "Cl4–Ta(s)": [2.61], "Cl5–Ta(s)": [2.56], "Si7–Si(s)": [2.57, 2.75, 2.81], "Si7–Ta(s)": [2.64, 2.72]}, "own_bonds_Å": {"Ta1–Cl2": 2.55, "Ta1–Cl3": 2.44, "Ta1–Cl4": 2.41, "Ta1–Cl5": 2.46, "Ta1–Cl6": 2.4}, "bader_charge_e": -1.04, "bader_charges_e": {"Ta1": 1.84, "Cl2": -0.64, "Cl3": -0.53, "Cl4": -0.57, "Cl5": -0.58, "Cl6": -0.54, "Si7": -0.01}, "work_function_eV": {"clean": 4.94, "with_it": 5.38}, "d_band_centre_of_the_bonded_atoms_when_clean_eV": 0.62, "largest_move_of_a_slab_atom_Å": 0.23, "wavenumbers_cm-1": "31i 53 60 85 94 103 104 112 118 140 172 188 208 218 221 233 250 254 259 282 317", "structure_Å": "Ta1 0.00 0.00 1.71; Cl2 -2.37 0.94 1.82; Cl3 -0.99 -1.98 2.75; Cl4 2.31 -0.62 1.98; Cl5 0.60 2.38 1.49; Cl6 0.13 0.63 4.01; Si7 -2.60 -3.24 0.91; Ta(s) 0.77 1.86 -1.01; Ta(s) 2.14 -0.90 -0.61; Si(s) -1.64 0.83 -0.37; Si(s) -0.21 -2.10 -0.03; Ta(s) -2.45 -1.64 -1.28; Ta(s) -1.05 -4.53 -0.79; Si(s) -4.78 -2.70 -0.35; Si(s) -3.32 -5.70 -0.07"}}, "run_times": ["a search for a fragment's poses with the learned potential PET-MAD (93 atoms): 1,652 s on 16 vCPUs (AMD EPYC).", "a search for a step's saddles with the learned potential PET-MAD, 2 runs (94 atoms): 1,735 to 1,767 s each on 16 vCPUs (AMD EPYC, Intel Xeon).", "rev-vdW-DF2 search for a saddle and its ends in our DFT code, with the learned potential PET-MAD choosing the steps, 3 runs (94 atoms): 791 to 1,711 s each on 16 vCPUs (AMD EPYC).", "rev-vdW-DF2 relaxation of a slab in our DFT code (87 atoms): 36 s on 16 vCPUs (AMD EPYC).", "rev-vdW-DF2 single point on a slab in our DFT code, with a search for lower electronic states, 3 runs (87 to 94 atoms): 24 to 336 s each on 16 vCPUs (AMD EPYC).", "r²SCAN+rVV10 single point on a slab in our DFT code, with a search for lower electronic states, 2 runs (87 to 94 atoms): 135 to 260 s each on 16 vCPUs (AMD EPYC).", "optB88-vdW single point on a slab in our DFT code, with a search for lower electronic states, 2 runs (87 to 94 atoms): 43 to 110 s each on 16 vCPUs (AMD EPYC, Intel Xeon).", "RPBE single point on a slab in our DFT code, with a search for lower electronic states, 2 runs (87 to 94 atoms): 48 to 76 s each on 16 vCPUs (AMD EPYC).", "searches for saddles and their ends with a learned potential, and not DFT (94 atoms): 28 s on one shared H100.", "rev-vdW-DF2 force constants of an adsorbate by finite differences in our DFT code, 2 runs (94 atoms): 533 to 709 s each on 16 vCPUs (AMD EPYC)."]}